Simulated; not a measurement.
{"formula": "ZrIr3B2", "space_group": "P6/mmm", "property": "Bader charges", "method": {"name": "r²SCAN, with Bader's analysis of the density", "program": "our DFT code", "known_error": "In our tests on over 100 crystals, our DFT code's and VASP's mean charges of an element differed by 0.01 e in the median, and by about 0.3 e at most, in perchlorates, where our DFT code's match a calculation with all the electrons."}, "notes": ["A Bader charge is not an oxidation state: in a salt it's usually smaller, and in an alloy it also counts how the atoms share the space.", "Our own script averages the atoms' charges, and gives any maximum of the density on a bond between two like atoms of a non-metal or metalloid to those atoms.", "Electrons between the atoms, as in an electride, count as an atom's unless the density has a maximum there.", "The values leave out spin–orbit coupling."], "caution": "The crystal's structure or ground state is in some doubt; see the notes after the results.", "values": {"mean_charges_e": {"Zr": 1.69, "Ir": -0.63, "B": 0.09}, "mean_basin_volumes_Å3": {"Zr": 13.8, "Ir": 16.9, "B": 6.5}}, "structure": {"cell": {"a": 5.425, "c": 3.041}, "sites": [["Zr", "1a", 0, 0, 0], ["Ir", "3g", 0.5, 0, 0.5], ["B", "2c", "1/3", "2/3", 0]], "relaxed_in": "r²SCAN", "starting_structure": "a calculated one from the Alexandria database"}, "ground_state": {"method": "r²SCAN", "program": "our DFT code", "energy_above_hull_meV_per_atom": 63, "magnetic_order": "none"}, "notes_on_the_results": {"notes": ["The remaining notes are on the crystal's structure and ground state.", "Another structure of this formula, one built by analogy in space group R-3m, lies 19 meV per atom below the crystal."]}, "run_times": {"this_property": ["Our DFT code, r²SCAN single point with Bader charges (6 atoms, 1,296 k-points): 20 s on 4 vCPUs (AMD EPYC)."]}}